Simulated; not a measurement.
{"formula": "Rh3CuAl4", "space_group": "Pmmm", "property": "electric field gradients and quadrupole couplings", "method": {"name": "r²SCAN", "program": "dft", "known_error": "In our tests on 74 crystals, 83 quadrupole couplings of various elements lay typically 10% from the measured ones, and within 25% four times in five, though small ones can be far off."}, "notes": ["The gradients are for atoms at rest. Vzz is the tensor's principal value of largest size. A coupling is the size of eQVzz/h, for the isotope's tabulated quadrupole moment Q (Stone, IAEA, INDC(NDS)-0833, 2021). A site's number counts its element's sites in the structure's order."], "caution": "Some of these results are doubtful; see the notes after them.", "values": {"sites": {"Rh1": {"Vzz_1e21_V_per_m2": 0.49, "asymmetry": 0.99}, "Rh2": {"Vzz_1e21_V_per_m2": -1.88, "asymmetry": 0.56}, "Cu": {"Vzz_1e21_V_per_m2": -0.56, "asymmetry": 0.59, "Vzz_axis": "along c", "isotope": "63Cu", "quadrupole_coupling_size_MHz": 2.95, "highest_NQR_line_MHz": 1.56}, "Al1": {"Vzz_1e21_V_per_m2": -0.18, "asymmetry": 0.22, "isotope": "27Al", "quadrupole_coupling_size_MHz": 0.633, "highest_NQR_line_MHz": 0.188}, "Al2": {"Vzz_1e21_V_per_m2": -1.86, "asymmetry": 0.6, "isotope": "27Al", "quadrupole_coupling_size_MHz": 6.59, "highest_NQR_line_MHz": 1.86}, "Al3": {"Vzz_1e21_V_per_m2": -0.92, "asymmetry": 0.63, "isotope": "27Al", "quadrupole_coupling_size_MHz": 3.25, "highest_NQR_line_MHz": 0.913}}}, "structure": {"cell": {"a": 2.948, "b": 4.22, "c": 8.478}, "sites": [["Rh", "1a", 0, 0, 0], ["Rh", "2r", 0, 0.5, 0.2501], ["Cu", "1c", 0, 0, 0.5], ["Al", "1f", 0.5, 0.5, 0], ["Al", "1h", 0.5, 0.5, 0.5], ["Al", "2s", 0.5, 0, 0.2507]], "relaxed_in": "r²SCAN", "starting_structure": "a calculated one from the Alexandria database"}, "ground_state": {"method": "r²SCAN", "program": "dft", "energy_above_hull_meV_per_atom": 40, "magnetic_order": "none"}, "notes_on_the_results": {"notes": ["At Cu, a coarser mesh of k-points changes the gradient by 17%.", "By Löwdin's projections, Cu's d orbitals hold 9.72 electrons, and dxy + dx²−y² − (dxz + dyz)/2 − dz² is −0.01, with z along the axis of Vzz. These counts move charge from anions to cations, so they compare only between sites with like neighbours, and to about 0.03 electron. A positive imbalance makes Vzz more positive, but uneven p orbitals, which aren't counted, often outweigh it.", "At Rh1, Rh2, Al1, Al2 and Al3, a coarser mesh of k-points may change the gradient by up to a quarter, or by 0.04 × 10²¹ V/m² where it is small.", "Where the asymmetry is near 1, Vzz's sign and axis say little."]}, "run_times": {"this_property": ["r²SCAN single point with electric field gradients, 2 runs (8 atoms): 9 s (1,760 k-points) and 19 s (3,640 k-points) on 16 vCPUs (AMD EPYC).", "r²SCAN single point (8 atoms, 840 k-points): 23 s on 4 vCPUs (AMD EPYC).", "Together these used 9.0 vCPU-minutes."]}}